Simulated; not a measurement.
{"formula": "Ti2Ni2Ga", "space_group": "Immm", "property": "Bader charges", "method": {"name": "r²SCAN, with Bader's analysis of the density", "program": "our DFT code", "known_error": "In our tests on over 100 crystals, our DFT code's and VASP's mean charges of an element differed by 0.01 e in the median, and by about 0.3 e at most, in perchlorates, where our DFT code's match a calculation with all the electrons."}, "notes": ["A Bader charge is not an oxidation state: in a salt it's usually smaller, and in an alloy it also counts how the atoms share the space.", "Our own script averages the atoms' charges, and gives any maximum of the density on a bond between two like atoms of a non-metal or metalloid to those atoms.", "Electrons between the atoms, as in an electride, count as an atom's unless the density has a maximum there."], "structure": {"cell": {"a": 3.964, "b": 4.914, "c": 7.093}, "sites": [["Ti", "4i", 0, 0, 0.2968], ["Ni", "4g", 0, 0.2678, 0], ["Ga", "2b", 0, 0.5, 0.5]], "relaxed_in": "r²SCAN", "starting_structure": "a calculated one from the Alexandria database"}, "values": {"mean_charges_e": {"Ti": 1.33, "Ni": -1.14, "Ga": -0.38}, "mean_basin_volumes_Å3": {"Ti": 10.8, "Ni": 15.8, "Ga": 15.8}}, "ground_state": {"method": "r²SCAN", "program": "our DFT code", "energy_above_hull_meV_per_atom": 75, "magnetic_order": "none"}, "notes_on_the_results": {"notes": ["The remaining notes are on the crystal's structure and ground state.", "The crystal lies 75 meV per atom above another structure of this formula, one built by analogy with a form of Ti₂Ni₂In, in space group P4_2/mnm."]}, "run_times": {"this_property": ["Our DFT code, r²SCAN single point with Bader charges (5 atoms, 1,280 k-points): 42 s on 4 vCPUs (Intel Xeon)."]}}